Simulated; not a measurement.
{"film": "amorphous Al₂O₃", "guest": "Tl", "charge": "+1", "method": "Plane-wave PAW DFT in our DFT code, at Γ, in fixed periodic cells with one added atom of the guest. Many starts were proposed by a learned potential, and r²SCAN found every structure here, with a cutoff of 330 eV, coarse grids and a held total spin. Energies are single points at those structures, with a free spin and the program's search for lower electronic states, in r²SCAN, r²SCAN+rVV10 and PBEsol at 570 eV, and in HSE06 and DD-PBE0 at 510 eV. (The cutoffs are smooth, and the program's warnings quote their upper ends, 10% higher.) Another method may prefer another site, spin or path than r²SCAN's. DD-PBE0 is PBE0 with 1/ε∞ of exact exchange, here 0.36. A full shell with a wide gap was tested for a magnetic state only in r²SCAN. There is no spin–orbit coupling, and no thermal or zero-point term. A cell's highest filled and lowest empty Kohn–Sham levels are given where they lie at the guest, shifted for its images, which can put them outside the gap.", "cells": "The film is modelled by 6 periodic cells, with no surface, which were chosen from 8 for a low energy and a wide gap. First the learned potential PET-MAD-S 1.6 quenched them from the melt at a median rate of about 60 K/ps, with springs to keep hot anions from pairing. r²SCAN, in an earlier build of our DFT code, then aged each by keeping whichever of over 100 local disturbances lowered it, and r²SCAN+rVV10 relaxed it to zero stress. This record uses 4 of them.", "check_against_measurements": "This film and charge haven't been checked. In the method's main check, which it missed, singly charged ions' barriers in SiO₂ and As₂Se₃ were about a quarter too low. Six looser comparisons were from 56% too low to 31% too high, and four disputed or doubtful measurements were missed by factors of 2 to 9.", "known_errors": "Cells' barriers scatter by a median 21% of their mean. A missed chain leaves a barrier too high, and a missed site too low. Searched twice as hard from another seed, 11 barriers under 2.8 eV moved by a mean of 7% (37% at worst). Higher ones are usually too high: 11 moved by a mean of 12% (39% at worst), mostly downwards. The RPA, at r²SCAN's structures, differed from 113 full shells' barriers by a mean of 4%, and VASP's r²SCAN from 14 barriers by 1%. In cells four times as large, 9 barriers at charge +1 moved by a mean of 1.4%, and 3 other saddles weren't found again. Real films have rarer and deeper traps, and other defects, than a few small cells do.", "film_alone": {"atoms_in_a_cell": {"Al": 44, "O": 66}, "density_g_per_cm3": 3.18, "r²SCAN_permittivity_at_Γ_as_a_median_of_three_cells": {"static": 7.99, "optical": 2.79}, "gap_at_Γ_eV": {"r²SCAN": 4.46, "r²SCAN+rVV10": 4.38, "PBEsol": 3.7, "HSE06": 5.53, "DD-PBE0": 7.41}}, "definitions": "A cell's barrier is the highest top on the lowest chain of hops found that takes the guest from its lowest site to a site at least 10 Å away, and counts from the lowest site. The search, in r²SCAN, pulled the guest from the low sites in many directions, ran elastic bands between some of them, converged the saddles that mattered, and relaxed to both sides of each. The other methods were run only at the first site and r²SCAN's one or two highest tops, so they can miss their own highest. It's that atom's own barrier, with no field and no other defect. The charge is the whole cell's, and the barrier has no correction for its images. The film's strain energy is that of its atoms as they stand, with the guest taken away, over the untouched film. Its lasting change compares the last site with the first, each emptied and relaxed. Two of the film's atoms count as bonded up to 0.33 Å over their covalent radii's sum, unless both are Si, Ge, B or P and they share two or more N, O or C neighbours. A bond is listed as broken or made only if their distance also changes by over 0.5 Å, and a metal's contacts with metals, Si or Ge aren't listed.", "this_charge's_mean_energy_over_the_stablest_at_mid-gap_eV": {"r²SCAN": 0.0, "HSE06": 0.0}, "methods_spread_percent_of_r²SCAN's": 7, "methods_agree_on_the_cells'_order": false, "by_cell": {"cell 1": {"search": "3 paths that a learned potential proposed, 226 pulls and 11 bands met 63 sites and 27 converged saddles, in 8,458 force calls, of which the last 4,878 gained little or nothing.", "r²SCAN": {"lowest_site": {"film's_bonds_changed": {"broken": {"Al–O": 2}, "made": {"Al–O": 1}}, "neighbours_Å": "O 2.45, O 2.54, O 2.64, Al 2.96", "guest's_Bader_charge_e": 0.71, "cell's_moment_μB": 0, "highest_filled_level": {"over_the_film's_valence_edge_eV": 0.15, "share_on_the_guest": 0.33}, "film's_strain_energy_eV": 0.77}, "highest_top": {"distance_from_the_lowest_site_Å": 2.8, "film's_bonds_changed_since_then": {"broken": {"Al–O": 8}, "made": {"Al–O": 9}}, "neighbours_Å": "O 2.46, O 2.57, Al 2.65, Al 2.65", "guest's_Bader_charge_e": 0.67, "cell's_moment_μB": 0, "highest_filled_level": {"over_the_film's_valence_edge_eV": 0.62, "share_on_the_guest": 0.24}, "film's_strain_energy_eV": 4.89, "atoms_within_3.6_Å_of_the_guest_xyz": "O 1.07 -1.62 -1.51; O -1.03 1.14 2.06; Al 1.60 0.07 -2.11; Al -1.50 -0.50 2.13; O 0.66 1.73 -2.01; O 2.71 0.24 -0.75; O -1.79 -1.92 1.07; O 1.51 2.34 0.58; O -1.08 2.70 0.01; O -0.09 -1.40 2.69; Al 0.48 3.01 -0.71; Al -0.14 -2.85 -1.42; O -1.58 -1.94 -2.12; Al 0.17 2.59 2.06; Al -0.56 -2.98 1.81; Al 3.14 1.67 0.17"}, "hops": [{"top_eV": 4.81, "neighbours_at_the_top_Å": "O 2.46, O 2.57, Al 2.65, Al 2.65", "next_site_eV": 0.63, "neighbours_there_Å": "O 2.51, O 2.62, O 2.67, Al 2.86", "guest_moves_Å": 5.0, "film's_largest_move_Å": 0.9, "lesser_sites_passed": 3}, {"top_eV": 4.32, "neighbours_at_the_top_Å": "O 2.25, O 2.29, Al 2.51, O 2.55", "next_site_eV": 2.76, "neighbours_there_Å": "O 2.47, O 2.52, O 2.53, O 2.66", "guest_moves_Å": 4.5, "film's_largest_move_Å": 1.6, "lesser_sites_passed": 4}, {"top_eV": 3.07, "top_is": "the highest point of a pull or a band, as no saddle converged", "neighbours_at_the_top_Å": "O 2.51, O 2.52, O 2.60, O 2.66", "next_site_eV": 0.2, "neighbours_there_Å": "O 2.42, O 2.54", "guest_moves_Å": 1.0, "film's_largest_move_Å": 1.7}, {"top_eV": 2.42, "neighbours_at_the_top_Å": "O 2.35, O 2.55", "next_site_eV": 1.85, "neighbours_there_Å": "O 2.39, O 2.57", "guest_moves_Å": 0.3, "film's_largest_move_Å": 2.2}, {"top_eV": 2.7, "neighbours_at_the_top_Å": "O 2.20, O 2.50, O 2.57, Al 2.66, O 2.67", "next_site_eV": 2.22, "neighbours_there_Å": "O 2.44, O 2.56, O 2.56, O 2.69", "guest_moves_Å": 4.0, "film's_largest_move_Å": 0.2}], "film's_bonds_changed_at_the_end": {"broken": {"Al–O": 2}, "made": {"Al–O": 5}}, "lasting_change_in_the_film_eV": 1.92}}, "cell 2": {"search": "25 paths that a learned potential proposed, 1172 pulls and 24 bands met 342 sites and 162 converged saddles, in 47,742 force calls, of which the last 8,334 gained little or nothing. It had gone on from a lower site that was found after it first ended.", "r²SCAN": {"lowest_site": {"film's_bonds_changed": {"broken": {"Al–O": 13}, "made": {"Al–O": 15}}, "neighbours_Å": "O 2.46", "guest's_Bader_charge_e": 0.75, "cell's_moment_μB": 0, "film's_strain_energy_eV": 0.86}, "highest_top": {"distance_from_the_lowest_site_Å": 8.6, "film's_bonds_changed_since_then": {"broken": {"Al–O": 9}, "made": {"Al–O": 9}}, "neighbours_Å": "O 2.34, O 2.37, O 2.54, O 2.67", "guest's_Bader_charge_e": 0.65, "cell's_moment_μB": 0, "highest_filled_level": {"over_the_film's_valence_edge_eV": 0.34, "share_on_the_guest": 0.25}, "lowest_empty_level": {"over_the_film's_valence_edge_eV": 3.97, "share_on_the_guest": 0.38}, "film's_strain_energy_eV": 4.45}, "hops": [{"top_eV": 5.01, "neighbours_at_the_top_Å": "O 2.28, O 2.59, O 2.62, Al 2.71, Al 2.93", "next_site_eV": 2.21, "neighbours_there_Å": "O 2.36, O 2.38, O 2.54, O 2.64, Al 2.76", "guest_moves_Å": 7.9, "film's_largest_move_Å": 0.6, "lesser_sites_passed": 2}, {"top_eV": 2.5, "neighbours_at_the_top_Å": "O 2.36, O 2.38, O 2.55, O 2.65, Al 2.75", "next_site_eV": 2.08, "neighbours_there_Å": "O 2.34, O 2.38, O 2.54, Al 2.73", "guest_moves_Å": 0.1, "film's_largest_move_Å": 0.8}, {"top_eV": 5.25, "neighbours_at_the_top_Å": "O 2.34, O 2.37, O 2.54, O 2.67", "next_site_eV": 3.79, "neighbours_there_Å": "O 2.30, O 2.43, O 2.65, Al 2.78", "guest_moves_Å": 3.4, "film's_largest_move_Å": 1.8, "lesser_sites_passed": 4}, {"top_eV": 3.96, "neighbours_at_the_top_Å": "O 2.45, O 2.46, Al 3.04", "next_site_eV": 3.82, "neighbours_there_Å": "O 2.48, Al 2.83", "guest_moves_Å": 1.9, "film's_largest_move_Å": 0.4}], "film's_bonds_changed_at_the_end": {"broken": {"Al–O": 11}, "made": {"Al–O": 10}}, "lasting_change_in_the_film_eV": 2.88}}, "cell 3": {"search": "5 paths that a learned potential proposed, 227 pulls and 8 bands met 100 sites and 31 converged saddles, in 9,463 force calls, of which the last 4,958 gained little or nothing.", "r²SCAN": {"lowest_site": {"film's_bonds_changed": {"broken": {"Al–O": 5}, "made": {"Al–O": 6}}, "neighbours_Å": "O 2.48, O 2.62, Al 2.98", "guest's_Bader_charge_e": 0.72, "cell's_moment_μB": 0, "highest_filled_level": {"over_the_film's_valence_edge_eV": -0.2, "share_on_the_guest": 0.32}, "film's_strain_energy_eV": 0.29}, "highest_top": {"distance_from_the_lowest_site_Å": 4.6, "film's_bonds_changed_since_then": {"broken": {"Al–O": 8}, "made": {"Al–O": 6}}, "neighbours_Å": "O 2.49, O 2.54, O 2.62, O 2.62, Al 2.90", "guest's_Bader_charge_e": 0.71, "cell's_moment_μB": 0, "highest_filled_level": {"over_the_film's_valence_edge_eV": 0.12, "share_on_the_guest": 0.3}, "film's_strain_energy_eV": 4.24, "atoms_within_3.6_Å_of_the_guest_xyz": "O -1.96 -0.63 -1.40; O 2.20 -0.78 -1.01; O -0.16 0.58 2.55; O 1.76 1.93 0.24; O -2.38 -0.62 1.35; O -1.59 2.23 0.67; Al -1.08 -0.97 2.51; Al 2.91 0.46 0.05; O 0.14 -2.13 2.09; O 1.33 1.44 -2.44; Al 1.75 -0.35 -2.63; Al -0.78 2.22 2.24; Al -2.73 -1.79 -0.09; O -1.38 -2.96 0.16; Al 1.43 2.71 -1.28; Al -1.23 -1.27 -2.90; Al 0.29 -3.32 0.71; Al -2.80 0.97 -1.78; O -1.45 1.46 -2.81; O 2.04 -2.80 0.57; O 0.21 -0.49 -3.48; Al -3.06 1.09 1.46"}, "hops": [{"top_eV": 2.92, "top_is": "the highest point of a pull or a band, as no saddle converged", "neighbours_at_the_top_Å": "O 2.39, O 2.42, O 2.62, Al 2.68, Al 2.97", "next_site_eV": 0.98, "neighbours_there_Å": "O 2.46, O 2.65, O 2.68, O 2.71, Al 2.84", "guest_moves_Å": 0.7, "film's_largest_move_Å": 1.5}, {"top_eV": 4.17, "neighbours_at_the_top_Å": "O 2.43, O 2.60, O 2.68, Al 2.90", "next_site_eV": 1.94, "neighbours_there_Å": "O 2.25, O 2.61, Al 2.92", "guest_moves_Å": 0.7, "film's_largest_move_Å": 2.1, "lesser_sites_passed": 1}, {"top_eV": 2.92, "neighbours_at_the_top_Å": "O 2.22, O 2.44, O 2.53, Al 3.06", "next_site_eV": 2.22, "neighbours_there_Å": "O 2.37, O 2.49, O 2.60, O 2.62, O 2.67", "guest_moves_Å": 2.3, "film's_largest_move_Å": 0.5}, {"top_eV": 3.63, "neighbours_at_the_top_Å": "O 2.33, O 2.34, Al 2.54, O 2.59", "next_site_eV": 2.38, "guest_moves_Å": 3.8, "film's_largest_move_Å": 0.2}, {"top_eV": 4.68, "neighbours_at_the_top_Å": "O 2.49, O 2.54, O 2.62, O 2.62, Al 2.90", "next_site_eV": 1.23, "guest_moves_Å": 0.1, "film's_largest_move_Å": 2.0}, {"top_eV": 3.79, "neighbours_at_the_top_Å": "O 2.30, O 2.39, O 2.42", "next_site_eV": 1.44, "neighbours_there_Å": "O 2.39, O 2.56, Al 2.81, Al 2.95, Al 3.13", "guest_moves_Å": 8.2, "film's_largest_move_Å": 1.6, "lesser_sites_passed": 8}], "film's_bonds_changed_at_the_end": {"broken": {"Al–O": 9}, "made": {"Al–O": 8}}, "lasting_change_in_the_film_eV": 1.16}}}, "doubts": ["Some of these results are doubtful; see the notes after them."], "notes_on_the_results": {"doubts": ["In cell 1 the guest leaves the film damaged, so a lower way probably exists, which may be a collective one.", "In cell 2 the guest leaves the film damaged, so a lower way probably exists, which may be a collective one.", "In cell 3 the guest leaves the film damaged, so a lower way probably exists, which may be a collective one.", "In the single step over the highest top in cell 3, one of the film's atoms moves 2.0 Å, and the guest only 0.1 Å. That may be what frees the guest, or a lower chain may avoid it."]}, "run_times": ["further relaxations at one charge, in r²SCAN at the searches' cutoff, in our DFT code, 4 runs (111 atoms): 470 to 1,018 s each on 8 vCPUs (AMD EPYC, Intel Xeon).", "a stretch of the search for hops, in r²SCAN at the searches' cutoff, in our DFT code, 9 runs (111 atoms): 2,030 to 7,456 s each on 16 vCPUs (AMD EPYC, Intel Xeon).", "searches for saddles and their ends with a learned potential, and not DFT, 12 runs (111 atoms): 303 to 780 s each on one shared H100.", "saddles from proposed paths, in r²SCAN at the searches' cutoff, in our DFT code, 4 runs (111 atoms): 924 to 4,320 s each on 8 vCPUs (AMD EPYC, Intel Xeon).", "single points in r²SCAN, with the search for lower states, in our DFT code, 18 runs (110 to 111 atoms): 51 to 331 s each on 8 vCPUs (AMD EPYC, AMD EPYC 9755, Intel Xeon).", "single points in r²SCAN, then r²SCAN+rVV10, then PBEsol, with the search for lower states, in our DFT code, 8 runs (111 atoms): 54 to 275 s each on 8 vCPUs (AMD EPYC, AMD EPYC 9755, Intel Xeon).", "single points in HSE06, then DD-PBE0, with the search for lower states, in our DFT code, 8 runs (111 atoms): 13 to 24 s each on one H100.", "relaxations of the film with the guest taken out, in r²SCAN at the searches' cutoff, in our DFT code, 6 runs (110 atoms): 99 to 166 s each on 4 vCPUs (AMD EPYC, AMD EPYC 9755).", "a stretch of the search for hops, in r²SCAN at the searches' cutoff, in our DFT code, 6 runs (111 atoms): 257 to 2,025 s each on one H100.", "saddles from proposed paths, in r²SCAN at the searches' cutoff, in our DFT code, 2 runs (111 atoms): 163 to 278 s each on one H100.", "bands that could complete a lower chain, in r²SCAN at the searches' cutoff, in our DFT code, 2 runs (111 atoms): 29 to 30 s each on one H100."]}